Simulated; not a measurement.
{"series": "Ag adatoms on monolayer h-BN, under strain", "what_changes": "the biaxial strain", "about": "These values are gathered from the members' own records, and the series may have further members that aren't given here. A pair of members is compared in the methods that have both. The methods disagree on it if two put it in opposite orders, each by more than any stated margin, and it's otherwise too close to tell if one is within that margin. Signs are counted likewise. A percentage is null where the mean size is within the margin. Agreement between methods doesn't show that they're right.", "quantities": [{"quantity": "barrier for hopping, in the easiest direction, in eV", "methods_and_checks": ["Plane-wave PAW in the DFT code. Sites and paths were searched on a learned potential that was corrected to each member's first method, and were converged in every semilocal one, while any hybrid's values are single points. A barrier for hopping is the highest saddle on the lowest route that was found from the adatom's lowest site to a copy of it, less that site's energy. On flat faces, mostly of metals, r²SCAN+rVV10's barriers have a median error of 26% against 87 measurements, which misses our mark of 20%. Only 9 of them weren't on metals."], "members": [{"member": "no strain", "note": "Its own record lists a doubt.", "r²SCAN+rVV10": 0.005, "rev-vdW-DF2": 0.003, "PBEsol": 0.011}, {"member": "1.5% of biaxial tension", "note": "Its own record lists a doubt.", "r²SCAN+rVV10": 0.004, "rev-vdW-DF2": 0.003, "PBEsol": 0.015}, {"member": "3% of biaxial tension", "note": "Its own record lists a doubt.", "r²SCAN+rVV10": 0.002, "rev-vdW-DF2": 0.006, "PBEsol": 0.027}], "agreement": {"margin": 0.02, "all methods": {"on_each_member's_sign": {"agree": 0, "disagree": 0, "too_close_to_tell": 3}, "on_each_pair's_order": {"agree": 0, "disagree": 0, "too_close_to_tell": 3}}, "rev-vdW-DF2 against r²SCAN+rVV10": {"on_each_member's_sign": {"agree": 0, "disagree": 0, "too_close_to_tell": 3}, "on_each_pair's_order": {"agree": 0, "disagree": 0, "too_close_to_tell": 3}, "mean_difference": 0.000333, "mean_absolute_difference_as_percent_of_the_mean_size": null, "mean_absolute_difference_in_changes_between_members_as_percent_of_their_mean_size": null}, "PBEsol against r²SCAN+rVV10": {"on_each_member's_sign": {"agree": 0, "disagree": 0, "too_close_to_tell": 3}, "on_each_pair's_order": {"agree": 0, "disagree": 0, "too_close_to_tell": 3}, "mean_difference": 0.014, "mean_absolute_difference_as_percent_of_the_mean_size": null, "mean_absolute_difference_in_changes_between_members_as_percent_of_their_mean_size": null}}}, {"quantity": "adsorption energy, in eV", "methods_and_checks": ["Plane-wave PAW in the DFT code. Sites and paths were searched on a learned potential that was corrected to each member's first method, and were converged in every semilocal one, while any hybrid's values are single points. An adsorption energy is from the clean slab and the free atom, and is negative where the atom binds. Against 26 measured adsorption energies of metal atoms, nearly all on metals, r²SCAN+rVV10's median error is 26% (0.53 eV; always guessing the measured median gives 15%), and it binds too strongly in 21. That misses our mark of 10%."], "members": [{"member": "no strain", "note": "Its own record lists a doubt.", "r²SCAN+rVV10": -0.294, "rev-vdW-DF2": -0.192, "PBEsol": -0.139, "HSE06+D3(BJ)": -0.244}, {"member": "1.5% of biaxial tension", "note": "Its own record lists a doubt.", "r²SCAN+rVV10": -0.3, "rev-vdW-DF2": -0.195, "PBEsol": -0.153, "HSE06+D3(BJ)": -0.231}, {"member": "3% of biaxial tension", "note": "Its own record lists a doubt.", "r²SCAN+rVV10": -0.307, "rev-vdW-DF2": -0.203, "PBEsol": -0.178, "HSE06+D3(BJ)": -0.216}], "agreement": {"margin": 0.02, "all methods": {"on_each_member's_sign": {"agree": 3, "disagree": 0}, "on_each_pair's_order": {"agree": 0, "disagree": 1, "too_close_to_tell": 2}}, "rev-vdW-DF2 against r²SCAN+rVV10": {"on_each_member's_sign": {"agree": 3, "disagree": 0}, "on_each_pair's_order": {"agree": 0, "disagree": 0, "too_close_to_tell": 3}, "mean_difference": 0.104, "mean_absolute_difference_as_percent_of_the_mean_size": 34.5, "mean_absolute_difference_in_changes_between_members_as_percent_of_their_mean_size": null}, "PBEsol against r²SCAN+rVV10": {"on_each_member's_sign": {"agree": 3, "disagree": 0}, "on_each_pair's_order": {"agree": 0, "disagree": 0, "too_close_to_tell": 3}, "mean_difference": 0.144, "mean_absolute_difference_as_percent_of_the_mean_size": 47.8, "mean_absolute_difference_in_changes_between_members_as_percent_of_their_mean_size": null}, "HSE06+D3(BJ) against r²SCAN+rVV10": {"on_each_member's_sign": {"agree": 3, "disagree": 0}, "on_each_pair's_order": {"agree": 0, "disagree": 0, "too_close_to_tell": 3}, "mean_difference": 0.07, "mean_absolute_difference_as_percent_of_the_mean_size": 23.3, "mean_absolute_difference_in_changes_between_members_as_percent_of_their_mean_size": null}}}]}